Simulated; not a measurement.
{"formula": "Cs4Rb3NaH8", "space_group": "R-3m", "property": "band gap", "method": {"name": "HSE06, without phonons or spin–orbit coupling, but for the values that name the coupling", "program": "dft", "known_error": "In our tests on 150 semiconductors to which it gave 1 to 4 eV, HSE06 missed the measured gap by 0.3 eV on average, and was up to about 1 eV too narrow in ionic ones."}, "notes": ["Whether the gap is direct is left open, since the calculated cell is nearly 4 copies of a smaller one, whose bands it folds together."], "structure": {"cell": {"a": 8.422, "c": 21.054}, "sites": [["Cs", "3a", 0, 0, 0], ["Cs", "9e", 0.5, 0, 0], ["Rb", "9d", 0.5, 0, 0.5], ["Na", "3b", 0, 0, 0.5], ["H", "6c", 0, 0, 0.2443], ["H", "18h", 0.158, 0.842, 0.574]], "relaxed_in": "r²SCAN+rVV10", "starting_structure": "a calculated one from the Alexandria database"}, "values": {"band_gap_eV": 2.9, "gap_type": null, "least_direct_gap_eV": null, "band_gap_with_spin_orbit_eV": 2.9}, "ground_state": {"method": "r²SCAN+rVV10", "program": "dft", "energy_above_hull_meV_per_atom": 42, "band_gap_eV": 2.27, "magnetic_order": "none"}, "notes_on_the_results": {"notes": ["Spin–orbit coupling doesn't change the gap in r²SCAN on this structure, and so is taken not to change HSE06's."]}, "run_times": {"this_property": ["HSE06 single point with band energies (16 atoms, 3×3×3 k-mesh, bands at 3 k-points): 21 s on 16 vCPUs (Intel Xeon).", "r²SCAN single point, 2 runs (16 atoms): 12 s (3×3×3 k-mesh) and 19 s (98 k-points) on 4 vCPUs (Intel Xeon).", "r²SCAN single point with band energies (16 atoms, 3×3×3 k-mesh, bands at 35 k-points): 9 s on 16 vCPUs (Intel Xeon).", "r²SCAN single point with band energies (16 atoms, 3×3×3 k-mesh, bands at 3 k-points): 13 s on 4 vCPUs (Intel Xeon).", "r²SCAN+SOC single point with band energies (16 atoms, 3×3×3 k-mesh, with a search for the band edges over many further k-points): 10 s on 16 vCPUs (Intel Xeon).", "Together these used 14 vCPU-minutes.", "Of these, the runs added for a study of the band edges with spin–orbit coupling (methods run: r²SCAN, r²SCAN+SOC) used 8.0 vCPU-minutes.", "A calculation may also rest on runs that weren't added for it."]}}